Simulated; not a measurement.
{"series": "Ions by the loss of Me from SiHMeClₙ, in the gas", "what_changes": "the number of Cl ligands, n", "about": "These values are gathered from the members' own records, and the series may have further members that aren't given here. A pair of members is compared in the methods that have both. The methods disagree on it if two put it in opposite orders, each by more than any stated margin, and it's otherwise too close to tell if one is within that margin. Signs are counted likewise. A percentage is null where the mean size is within the margin. Agreement between methods doesn't show that they're right.", "quantities": [{"quantity": "the threshold at 0 K of dissociative attachment, with the electron on what is lost, in eV", "methods_and_checks": ["A threshold is the least energy that an electron has to bring for the parts at rest, with no barrier or resonance calculated, and a negative one means that the step gives out energy. Single points in PySCF, in a triple-zeta basis with diffuse functions (quadruple zeta for CCSD(T)), on ωB97X-D3(BJ) structures, with a shared spin–orbit shift and, unless the value is vertical, zero-point energy. A member may never have been made. Each ion has the lowest form that any start reached. Other isomers weren't searched for, and may lie lower. Thresholds of attachment aren't checked against measurements."], "members": [{"member": "e⁻ + SiHMe → SiH + CH3⁻", "ωB97M-V": 3.14, "PBE0-D3(BJ)": 3.12, "r²SCAN-D4": 3.03, "B2GP-PLYP-D3(BJ)": 3.08, "CCSD(T)": 3.05}, {"member": "e⁻ + SiHMeCl → SiHCl + CH3⁻", "ωB97M-V": 2.29, "PBE0-D3(BJ)": 2.68, "r²SCAN-D4": 2.72, "B2GP-PLYP-D3(BJ)": 2.51, "CCSD(T)": 2.36}, {"member": "e⁻ + SiHMeCl2 → SiHCl2 + CH3⁻", "ωB97M-V": 3.96, "PBE0-D3(BJ)": 3.89, "r²SCAN-D4": 3.76, "B2GP-PLYP-D3(BJ)": 3.92, "CCSD(T)": 3.91}], "agreement": {"margin": 0.05, "all methods": {"on_each_member's_sign": {"agree": 3, "disagree": 0}, "on_each_pair's_order": {"agree": 3, "disagree": 0}}, "PBE0-D3(BJ) against ωB97M-V": {"on_each_member's_sign": {"agree": 3, "disagree": 0}, "on_each_pair's_order": {"agree": 3, "disagree": 0}, "mean_difference": 0.1, "mean_absolute_difference_as_percent_of_the_mean_size": 5.1, "mean_absolute_difference_in_changes_between_members_as_percent_of_their_mean_size": 27.5}, "r²SCAN-D4 against ωB97M-V": {"on_each_member's_sign": {"agree": 3, "disagree": 0}, "on_each_pair's_order": {"agree": 3, "disagree": 0}, "mean_difference": 0.04, "mean_absolute_difference_as_percent_of_the_mean_size": 7.9, "mean_absolute_difference_in_changes_between_members_as_percent_of_their_mean_size": 37.7}, "B2GP-PLYP-D3(BJ) against ωB97M-V": {"on_each_member's_sign": {"agree": 3, "disagree": 0}, "on_each_pair's_order": {"agree": 3, "disagree": 0}, "mean_difference": 0.04, "mean_absolute_difference_as_percent_of_the_mean_size": 3.4, "mean_absolute_difference_in_changes_between_members_as_percent_of_their_mean_size": 16.8}, "CCSD(T) against ωB97M-V": {"on_each_member's_sign": {"agree": 3, "disagree": 0}, "on_each_pair's_order": {"agree": 3, "disagree": 0}, "mean_difference": -0.0233, "mean_absolute_difference_as_percent_of_the_mean_size": 2.2, "mean_absolute_difference_in_changes_between_members_as_percent_of_their_mean_size": 9.6}}}, {"quantity": "the threshold at 0 K of dissociative ionisation, in eV", "methods_and_checks": ["A threshold is the least energy that an electron has to bring for the parts at rest, with no barrier or resonance calculated, and a negative one means that the step gives out energy. Single points in PySCF, in a triple-zeta basis with diffuse functions (quadruple zeta for CCSD(T)), on ωB97X-D3(BJ) structures, with a shared spin–orbit shift and, unless the value is vertical, zero-point energy. A member may never have been made. Each ion has the lowest form that any start reached. Other isomers weren't searched for, and may lie lower. The check that follows covers only the members that are marked as within it. On 16 measured thresholds of dissociative ionisation (of halomethanes, three hydrides and three carbonyls), ωB97M-V is off by a mean of 0.25 eV (2.1%), which passes the limit of 3% that was set beforehand, as do its trends."], "members": [{"member": "e⁻ + SiHMe → SiH⁺ + CH3 + 2 e⁻", "ωB97M-V": 10.92, "PBE0-D3(BJ)": 11.13, "r²SCAN-D4": 11.11, "B2GP-PLYP-D3(BJ)": 10.9, "CCSD(T)": 11.02}, {"member": "e⁻ + SiHMeCl → SiHCl⁺ + CH3 + 2 e⁻", "ωB97M-V": 11.48, "PBE0-D3(BJ)": 11.6, "r²SCAN-D4": 11.48, "B2GP-PLYP-D3(BJ)": 11.48, "CCSD(T)": 11.58}, {"member": "e⁻ + SiHMeCl2 → SiHCl2⁺ + CH3 + 2 e⁻", "ωB97M-V": 11.7, "PBE0-D3(BJ)": 11.71, "r²SCAN-D4": 11.56, "B2GP-PLYP-D3(BJ)": 11.64, "CCSD(T)": 11.74}], "agreement": {"margin": 0.05, "all methods": {"on_each_member's_sign": {"agree": 3, "disagree": 0}, "on_each_pair's_order": {"agree": 3, "disagree": 0}}, "PBE0-D3(BJ) against ωB97M-V": {"on_each_member's_sign": {"agree": 3, "disagree": 0}, "on_each_pair's_order": {"agree": 3, "disagree": 0}, "mean_difference": 0.113, "mean_absolute_difference_as_percent_of_the_mean_size": 1.0, "mean_absolute_difference_in_changes_between_members_as_percent_of_their_mean_size": 25.6}, "r²SCAN-D4 against ωB97M-V": {"on_each_member's_sign": {"agree": 3, "disagree": 0}, "on_each_pair's_order": {"agree": 3, "disagree": 0}, "mean_difference": 0.0167, "mean_absolute_difference_as_percent_of_the_mean_size": 1.0, "mean_absolute_difference_in_changes_between_members_as_percent_of_their_mean_size": 42.3}, "B2GP-PLYP-D3(BJ) against ωB97M-V": {"on_each_member's_sign": {"agree": 3, "disagree": 0}, "on_each_pair's_order": {"agree": 3, "disagree": 0}, "mean_difference": -0.0267, "mean_absolute_difference_as_percent_of_the_mean_size": 0.2, "mean_absolute_difference_in_changes_between_members_as_percent_of_their_mean_size": 7.7}, "CCSD(T) against ωB97M-V": {"on_each_member's_sign": {"agree": 3, "disagree": 0}, "on_each_pair's_order": {"agree": 3, "disagree": 0}, "mean_difference": 0.08, "mean_absolute_difference_as_percent_of_the_mean_size": 0.7, "mean_absolute_difference_in_changes_between_members_as_percent_of_their_mean_size": 7.7}}}, {"quantity": "the threshold at 0 K of dissociative attachment, with the electron on what remains, in eV", "methods_and_checks": ["A threshold is the least energy that an electron has to bring for the parts at rest, with no barrier or resonance calculated, and a negative one means that the step gives out energy. Single points in PySCF, in a triple-zeta basis with diffuse functions (quadruple zeta for CCSD(T)), on ωB97X-D3(BJ) structures, with a shared spin–orbit shift and, unless the value is vertical, zero-point energy. A member may never have been made. Each ion has the lowest form that any start reached. Other isomers weren't searched for, and may lie lower. Thresholds of attachment aren't checked against measurements."], "members": [{"member": "e⁻ + SiHMe → SiH⁻ + CH3", "ωB97M-V": 2.07, "PBE0-D3(BJ)": 1.7, "r²SCAN-D4": 1.44, "B2GP-PLYP-D3(BJ)": 1.89, "CCSD(T)": 1.86}, {"member": "e⁻ + SiHMeCl → SiHCl⁻ + CH3", "ωB97M-V": 1.3, "PBE0-D3(BJ)": 1.32, "r²SCAN-D4": 1.22, "B2GP-PLYP-D3(BJ)": 1.35, "CCSD(T)": 1.28}, {"member": "e⁻ + SiHMeCl2 → SiHCl2⁻ + CH3", "ωB97M-V": 1.59, "PBE0-D3(BJ)": 1.59, "r²SCAN-D4": 1.5, "B2GP-PLYP-D3(BJ)": 1.62, "CCSD(T)": 1.62}], "agreement": {"margin": 0.05, "all methods": {"on_each_member's_sign": {"agree": 3, "disagree": 0}, "on_each_pair's_order": {"agree": 2, "disagree": 1}}, "PBE0-D3(BJ) against ωB97M-V": {"on_each_member's_sign": {"agree": 3, "disagree": 0}, "on_each_pair's_order": {"agree": 3, "disagree": 0}, "mean_difference": -0.117, "mean_absolute_difference_as_percent_of_the_mean_size": 7.9, "mean_absolute_difference_in_changes_between_members_as_percent_of_their_mean_size": 50.6}, "r²SCAN-D4 against ωB97M-V": {"on_each_member's_sign": {"agree": 3, "disagree": 0}, "on_each_pair's_order": {"agree": 2, "disagree": 1}, "mean_difference": -0.267, "mean_absolute_difference_as_percent_of_the_mean_size": 16.1, "mean_absolute_difference_in_changes_between_members_as_percent_of_their_mean_size": 71.4}, "B2GP-PLYP-D3(BJ) against ωB97M-V": {"on_each_member's_sign": {"agree": 3, "disagree": 0}, "on_each_pair's_order": {"agree": 3, "disagree": 0}, "mean_difference": -0.0333, "mean_absolute_difference_as_percent_of_the_mean_size": 5.2, "mean_absolute_difference_in_changes_between_members_as_percent_of_their_mean_size": 29.9}, "CCSD(T) against ωB97M-V": {"on_each_member's_sign": {"agree": 3, "disagree": 0}, "on_each_pair's_order": {"agree": 3, "disagree": 0}, "mean_difference": -0.0667, "mean_absolute_difference_as_percent_of_the_mean_size": 5.2, "mean_absolute_difference_in_changes_between_members_as_percent_of_their_mean_size": 31.2}}}]}